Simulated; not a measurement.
{"formula": "Pr2Sm3NpN6", "space_group": "C2/m", "property": "band gap", "method": {"name": "HSE06, without phonons or spin–orbit coupling", "program": "our DFT code", "known_error": "In our tests HSE06 left no gap in two magnets that are measured to have one of about 1 eV or more."}, "notes": ["The calculation keeps the crystal's symmetry, so it could miss a gap that needs orbitals or charges to order, or atoms to pair.", "The remaining notes are on the crystal's structure and ground state.", "Pr and Sm are calculated as trivalent, with their 4f electrons held in the core, so those moments and levels are left out. Their PAW files are pslibrary's, regenerated with an added f projector that was set by agreement with VASP.", "A partly filled 5f shell has several states in r²SCAN, and a calculation can end in one that is up to 0.1 eV per atom above the lowest, with another gap and another ranking of the magnetic orders. In our tests, r²SCAN's volumes for metals with moments on uranium, plutonium or americium ran from 6% too small to 15% too large.", "The ground state's moments on neptunium are the spins alone, without the orbital moments that spin–orbit coupling brings. The real moments on neptunium, and their order, may be quite different, and in many such metals they vanish.", "DFT can miss strong correlation in the 5f bands of neptunium, so the real states at the Fermi level may be quite different.", "The ground state's values with spin–orbit coupling are our DFT code's without it, plus the changes that VASP finds in r²SCAN, since our DFT code can't add it with our PAW files that hold 4f electrons in the core.", "r²SCAN can give a metal moments that are too large, or that the real one lacks, and can choose the wrong order."], "caution": "Some of these results are doubtful; see the notes after them.", "values": {"band_gap_eV": 0.0}, "structure": {"cell": {"a": 6.23, "b": 10.784, "c": 6.213, "beta": 109.55}, "sites": [["Pr", "4g", 0, 0.1666, 0], ["Sm", "2c", 0, 0, 0.5], ["Sm", "4h", 0, 0.3343, 0.5], ["Np", "2b", 0, 0.5, 0], ["N", "4i", 0.2676, 0, 0.2475], ["N", "8j", 0.2396, 0.3429, 0.2474]], "relaxed_in": "r²SCAN", "starting_structure": "a calculated one from the Alexandria database"}, "ground_state": {"method": "r²SCAN", "program": "our DFT code", "energy_above_hull_meV_per_atom": 0, "band_gap_eV": 0.0, "band_gap_with_spin_orbit_eV": 0.0, "magnetic_order_without_4f_moments": "antiferromagnetic", "kind_of_order_is_decided_in_this_method": false}, "notes_on_the_results": {"notes": ["HSE06's state is the lower of two that were found with the d or f orbitals filled differently, by 5 meV per atom.", "The remaining notes are on the crystal's structure and ground state.", "The magnetic order is undecided, since the lowest states are too close to rank with confidence."]}, "run_times": {"this_property": ["Our DFT code, HSE06 single point with band energies (24 atoms, 45 k-points, bands at 8 k-points, spin-polarised): 55 min on 16 vCPUs (Intel Xeon).", "Our DFT code, HSE06 single point with band energies, 3 runs (24 atoms, 45 k-points, bands at 8 k-points, spin-polarised): 25 to 34 min each on 32 vCPUs (Intel Xeon), summing to 86 min.", "Our DFT code, PBEsol+U single point, 3 runs (24 atoms, 9 k-points, spin-polarised): 7 to 74 s each on 4 vCPUs, summing to 1.8 min.", "Our DFT code, PBEsol+U search for the lowest filling of the orbitals (24 atoms, 9 k-points, spin-polarised, light settings): 43 s on 4 vCPUs (AMD EPYC).", "Together these used 61 vCPU-hours."]}}